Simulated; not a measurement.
{"film": "amorphous WO₃", "guest": "Li", "method": "Plane-wave PAW DFT in our DFT code, at Γ, in fixed periodic cells with one added atom of the guest. Many starts were proposed by a learned potential, and r²SCAN found every structure here, with a cutoff of 330 eV, coarse grids and a held total spin. Energies are single points at those structures, with a free spin and the program's search for lower electronic states, in r²SCAN, r²SCAN+rVV10 and PBEsol at 570 eV, and in HSE06 and DD-PBE0 at 510 eV. (The cutoffs are smooth, and the program's warnings quote their upper ends, 10% higher.) Another method may prefer another site, spin or path than r²SCAN's. DD-PBE0 is PBE0 with 1/ε∞ of exact exchange, here 0.29. A full shell with a wide gap was tested for a magnetic state only in r²SCAN. There is no spin–orbit coupling, and no thermal or zero-point term. A cell's highest filled and lowest empty Kohn–Sham levels are given where they lie at the guest, shifted for its images, which can put them outside the gap.", "cells": "The film is modelled by 6 periodic cells, with no surface, which were chosen from 7 for a low energy and a wide gap. First the learned potential PET-MAD-S 1.6 quenched them from the melt at a median rate of about 70 K/ps, with springs to keep hot anions from pairing. r²SCAN, in an earlier build of our DFT code, then aged each by keeping whichever of over 100 local disturbances lowered it, and r²SCAN+rVV10 relaxed it to zero stress. The cells that are wide enough to use are open ones, with large voids and many terminal O. This record uses 2 of them.", "check_against_measurements": "We found no measured energy of solution or charge level to check these against. Ten ions' bonds in silica, two silicate glasses and As₂Se₃ were a mean of 3.7% from those in X-ray absorption, and mostly too long, which missed our mark of 3%. The measured ions have compensating charges nearby, which these lack, and six are in a glass of another composition.", "known_errors": "Cells scatter by a median 0.14 eV, and in 10 trials another seed's first search moved the stablest energy by a mean of 0.15 eV (each about 6% of a typical one), and at worst by 0.65 eV. In cells four times as large, 9 energies at charge +1 moved by a mean of 0.02 eV (about 1%), 16 at +2 by 0.10 eV (2%), and 10 at higher charges by 0.25 eV (5%), and at worst by 0.53 eV. About a tenth of charged sites have a potential that is centred away from the guest, and can be further off. VASP's r²SCAN, at the same structures, differed from 21 energies of solution by a mean of 0.04 eV (1.5%). A search twice as hard found a site over 0.1 eV lower for 16 of 81 charges, and ended that much higher for 3. Real films have rarer and deeper sites, and other defects, than a few small cells do, and their density may differ.", "film_alone": {"atoms_in_a_cell": {"O": 81, "W": 27}, "density_g_per_cm3": 5.0, "gap_at_Γ_eV": {"r²SCAN": 2.71, "r²SCAN+rVV10": 2.71, "PBEsol": 2.35, "HSE06": 3.7, "DD-PBE0": 4.81}}, "definitions": "An energy of solution is that of moving one atom from its own crystal (bcc Li, relaxed in each semilocal method on a dense mesh), or from the vacuum, to the lowest site found in a cell. Any electrons go to or from the middle of that method's gap. A real contact sets another Fermi level, and each eV higher adds the charge × 1 eV, so a negative energy needn't mean that the metal dissolves. A charge is the whole cell's, and needn't be the guest's oxidation state. Its images are corrected by Kumagai and Oba's scheme. Charges from 0 to +1 were tried. A learned potential relaxed over 100 starts in a cell, in its voids and its bonds, and at each charge r²SCAN relaxed the lowest few and some others. The guest replaces no atom, so a slow reaction with the film could end lower. A charge has values only if r²SCAN leaves no loose electron, hole or spin in the film in at least half of the cells, though the film's own bonds may take up or give a pair of electrons. A level under 0 or over the gap lies in a band. Two of the film's atoms count as bonded up to 0.33 Å over their covalent radii's sum, unless both are Si, Ge, B or P and they share two or more N, O or C neighbours. A bond is listed as broken or made only if their distance also changes by over 0.5 Å, and a metal's contacts with metals, Si or Ge aren't listed.", "stablest_charge_at_mid-gap": {"r²SCAN": "+1", "r²SCAN+rVV10": "+1", "PBEsol": "+1", "HSE06": "+1", "DD-PBE0": "+1"}, "its_mean_energy_of_solution_eV": {"from_its_crystal": {"r²SCAN": -4.72, "r²SCAN+rVV10": -4.61, "PBEsol": -4.36}, "from_the_free_atom": {"r²SCAN": -6.29, "r²SCAN+rVV10": -6.23, "PBEsol": -6.04, "HSE06": -6.61, "DD-PBE0": -6.69}}, "references'_moments_μB": {"the_free_atom": 1.0}, "methods_agree_on": {"the_sign_from_its_crystal": true, "the_sign_from_the_free_atom": true}, "by_charge": {"+1": {"mean_from_its_crystal_eV": {"r²SCAN": -4.72, "r²SCAN+rVV10": -4.61, "PBEsol": -4.36}, "mean_from_the_free_atom_eV": {"r²SCAN": -6.29, "r²SCAN+rVV10": -6.23, "PBEsol": -6.04, "HSE06": -6.61, "DD-PBE0": -6.69}, "r²SCAN_lowest_sites": {"cell 1": {"from_its_crystal_eV": -4.84, "charge_correction_in_that_eV": 0.1, "film's_bonds_changed": {"broken": {"W–O": 5}, "made": {"W–O": 4}}, "neighbours_Å": "O 1.90, O 1.95, O 1.98, O 2.33", "guest's_Bader_charge_e": 0.93, "cell's_moment_μB": 0, "atoms_within_3.6_Å_of_the_guest_xyz": "O 0.62 -0.45 1.74; O -1.91 -0.10 0.41; O -0.03 1.98 -0.08; O 2.05 -0.10 -1.10; W -0.83 3.08 -1.11; O -1.07 2.00 -2.62; W 1.84 -0.35 2.93"}, "cell 2": {"from_its_crystal_eV": -4.6, "charge_correction_in_that_eV": 0.13, "film's_bonds_changed": {"broken": {"W–O": 1}, "made": {"W–O": 1}}, "neighbours_Å": "O 1.92, O 1.94, O 1.98", "guest's_Bader_charge_e": 0.93, "cell's_moment_μB": 0, "atoms_within_3.6_Å_of_the_guest_xyz": "O 1.76 -0.67 0.39; O -1.73 0.80 0.36; O -0.46 -1.85 -0.55; W -1.97 -2.64 -0.63; O -3.16 -1.23 -0.17; W -3.35 0.53 0.93"}}}}, "charges_with_no_value": {"0": "In r²SCAN an electron lies in the film, away from the guest, in most or all of the cells."}, "doubts": ["Some of these results are doubtful; see the notes after them."], "notes_on_the_results": {"doubts": ["At charge +1 in cell 1, the film ends 0.94 eV lower in r²SCAN once the guest is taken out again, and that gain isn't counted."]}, "run_times": ["the guest's starting places, by geometry alone, 2 runs: 7 s each on 4 vCPUs (AMD EPYC).", "relaxations with a learned potential, and not DFT, 8 runs (109 atoms): 7 to 22 s each on one shared H100.", "relaxations at each charge, in r²SCAN at the searches' cutoff, in our DFT code, 2 runs (109 atoms): 1,230 to 3,885 s each on 8 vCPUs (AMD EPYC, Intel Xeon).", "single points in r²SCAN, then r²SCAN+rVV10, then PBEsol, with the search for lower states, in our DFT code, 4 runs (108 to 109 atoms): 149 to 338 s each on 8 vCPUs (AMD EPYC, Intel Xeon).", "single points in HSE06, then DD-PBE0, with the search for lower states, in our DFT code, 2 runs (108 atoms): 16 to 29 s each on one H200.", "relaxations at each charge, in r²SCAN at the searches' cutoff, in our DFT code, 2 runs: 3 to 6 s each on 4 vCPUs (Intel Xeon).", "relaxations of the film with the guest taken out, in r²SCAN at the searches' cutoff, in our DFT code, 3 runs (108 atoms): 69 to 295 s each on 4 vCPUs (AMD EPYC, AMD EPYC 9755, Intel Xeon).", "single points in r²SCAN, with the search for lower states, in our DFT code, 2 runs (108 atoms): 135 to 136 s each on 8 vCPUs (AMD EPYC 9755, Intel Xeon).", "single points in HSE06, then DD-PBE0, with the search for lower states, in our DFT code (109 atoms): 1,148 s on 16 vCPUs (Intel Xeon).", "single points in HSE06, then DD-PBE0, with the search for lower states, in our DFT code (109 atoms): 27 s on one H100.", "the free atom in r²SCAN, in our DFT code (1 atoms): 29 s on 8 vCPUs (AMD EPYC).", "the free atom in r²SCAN+rVV10, in our DFT code (1 atoms): 35 s on 8 vCPUs (AMD EPYC).", "the free atom in PBEsol, in our DFT code (1 atoms): 17 s on 8 vCPUs (AMD EPYC).", "the free atom in HSE06, in our DFT code (1 atoms): 22 s on 8 vCPUs (AMD EPYC).", "the free atom in DD-PBE0, in our DFT code (1 atoms): 32 s on 8 vCPUs (AMD EPYC).", "the guest's own crystal, relaxed in r²SCAN, in our DFT code (1 atoms): 8 s on 8 vCPUs (AMD EPYC).", "the guest's own crystal, relaxed in r²SCAN+rVV10, in our DFT code (1 atoms): 10 s on 8 vCPUs (AMD EPYC).", "the guest's own crystal, relaxed in PBEsol, in our DFT code (1 atoms): 7 s on 8 vCPUs (AMD EPYC)."]}